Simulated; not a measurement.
{"formula": "GaAlN2", "space_group": "P3m1", "property": "orbital make-up of the electronic states", "method": {"name": "r²SCAN, with Löwdin's projections of the states", "program": "our DFT code", "known_error": "In our tests on 61 crystals, our DFT code and VASP agreed within 0.05 eV on a centre and 1 point on a share nine times in ten, but another choice of orbitals often changes a share by 10 to 60% of itself, and typically moves a centre by 0.1 eV, or by 0.3 for an early metal's d and 0.7 for a metal's p."}, "notes": ["Our DFT code projects the states on free atoms' orbitals, made orthogonal by Löwdin's method, and our own script averages over energy, so counts and shares are approximate.", "A shell's centre is the mean energy of the middle 80% of its filled states, over all its element's atoms, and its marks are the means around their 10% and 90% points. Its count includes its share of the bonds, so a formally empty shell has one too.", "What a shell has below the lowest energy that is counted, as in the 2s bands of N, O and F, is left out, so its count can be short.", "Energies are from the valence-band top, and states are counted down to −12 eV, or −17 for Ga 4s. A shell may have gaps between its marks, so its centre is a mean and needn't be a level. Weight in a distant band can pull a mark far out, and the centre too.", "The shares of the highest filled and the lowest empty state are means over any states that are degenerate with them. Those within 0.3 eV can differ, since a flatter band nearby can outweigh that state.", "The remaining notes are on the crystal's structure and ground state.", "The gap in r²SCAN is typically 20 to 30% too narrow, by our tests."], "caution": "Some of these results are doubtful; see the notes after them.", "values": {"filled_shells": {"Ga 4s": {"electrons_per_atom": 0.7, "centre_eV": -7.13, "lower_mark_eV": -15.5, "upper_mark_eV": -3.1}, "Ga 4p": {"electrons_per_atom": 1.0, "centre_eV": -3.15, "lower_mark_eV": -6.3, "upper_mark_eV": -1.1}, "Al 3p": {"electrons_per_atom": 0.8, "centre_eV": -3.23, "lower_mark_eV": -5.7, "upper_mark_eV": -1.3}, "N 2p": {"electrons_per_atom": 4.4, "centre_eV": -2.62, "lower_mark_eV": -5.5, "upper_mark_eV": -0.8}}, "shares_within_0.3_eV_of_the_valence_band_top_percent": {"N 2p": 92, "Ga 4p": 4, "Al 3p": 1, "the rest": 4}, "shares_within_0.3_eV_of_the_conduction_band_bottom_percent": {"Ga 4s": 32, "N 2p": 6, "Ga 4p": 2, "Al 3p": 2, "the rest": 58}, "shares_of_the_highest_filled_state_percent": {"N 2p": 93, "Ga 4p": 2, "the rest": 4}, "shares_of_the_lowest_empty_state_percent": {"Ga 4s": 35, "N 2p": 2, "Al 3p": 1, "the rest": 62}}, "structure": {"cell": {"a": 3.143, "c": 5.093}, "sites": [["Ga", "1a", 0, 0, 0], ["Al", "1b", "1/3", "2/3", 0.498], ["N", "1a", 0, 0, 0.3852], ["N", "1b", "1/3", "2/3", 0.8698]], "relaxed_in": "r²SCAN", "starting_structure": "a calculated one from the Materials Project"}, "ground_state": {"method": "r²SCAN", "program": "our DFT code", "energy_above_hull_meV_per_atom": 8, "magnetic_order": "none"}, "notes_on_the_results": {"notes": ["The rest of the states lies in shells that aren't named, such as most elements' outer s, or in no orbital, as between the atoms. At the conduction-band bottom it is so large that the named shells are a poor description."]}, "run_times": {"this_property": ["Our DFT code, r²SCAN single point with density of states (4 atoms, 405 k-points, 4,400-point k-mesh for the density of states): 6 s on 4 vCPUs (AMD EPYC)."]}}